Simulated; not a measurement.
{"material": "amorphous In₇₅Hf₂₅ oxide", "family": "amorphous oxide semiconductors", "design": {"base": "In", "second": "Hf", "second_percent": 25, "third": null, "third_percent": 0, "fourth": null, "fourth_percent": 0}, "nominal_atomic_percent": {"Hf": 9.52, "In": 28.57, "O": 61.9}, "method": "One cell of this glass, which learned potentials quenched from the melt and DFT then relaxed. One cell's values scatter about the glass's. Springs kept the hot anions from pairing. So fast a quench leaves more disorder than a real glass has, and the composition may really crystallise or unmix. VASP then calculated the cells in r²SCAN+rVV10 at one k-point, without spin. A cell counts as relaxed if no force is over 0.15 eV/Å. A learned potential proposes how the ions follow a strain or a field, and directions in which it slides are pinned. That can leave one cell's modulus a fifth too high. The moduli are Voigt's averages, an upper bound. Neighbours are counted within 1.32 times the cation's usual distance to its three nearest anions, and their means are over the cations. The mean bond length averages each kind of bond's median. The formation energy is from the elements' crystals and molecules, whose runs had their own cutoff and k-meshes, with no correction. The electrons' responses are plain r²SCAN's. ε∞ is from our DFT code, by perturbation theory on a 3×3×3 mesh, with the cells as VASP had relaxed them. The ions' part of κ is VASP's, with Born charges from a finite field at one k-point. The spectrum is VASP's, of independent electrons on a 3×3×3 mesh, with the empty bands raised by HSE06's shift. Tauc's line is fitted where α is 30,000 to 200,000 per cm, and no gap is given where it ends well below the cells' lowest transitions. The index is at 633 nm, from our DFT code's ε∞, with that spectrum's dispersion.", "check_against_measurements": {"summary": "Against measurements on dense films and bulk glasses of oxides and oxynitrides, this method's mean error, and its root-mean-square error in a change, were: density 1% low and 5% (45 cases); Young's modulus 18% low and 21% (29 cases); index 1% high and 3% (34 cases); dielectric constant κ 3% low and 37% (76 cases); Tauc gap 13% low and 23% (31 cases, and 1 with no value). Over amorphous materials of all sorts, they were 1% high and 2% for 50 bond lengths, and 1% high and 13% for 53 coordination numbers. No formation energy or thermal conductivity was compared. Those cases had ε∞ from VASP's finite field at one k-point, so the index and κ with our DFT code's ε∞ haven't been compared with measurements.", "properties": {"density": {"bar": "met", "least_change_taken_as_resolved": "12%"}, "Young's modulus": {"bar": "missed, with an error in a change of 21% (23% among films), against a bar of 11% and 64% for predicting no change", "least_change_taken_as_resolved": "26%"}, "refractive index": {"bar": "missed, with an error in a change of 4.1% among films, against a bar of 3.5% and 19% for predicting no change", "least_change_taken_as_resolved": "7%"}, "dielectric constant κ": {"bar": "missed, with an error in a change of 37% (45% among films), against a bar of 15% and 90% for predicting no change", "least_change_taken_as_resolved": "57%"}, "mean bond length": {"bar": "missed, with an error in a change of 2.7% among films, against a bar of 2% and 22% for predicting no change", "least_change_taken_as_resolved": "4%"}, "mean coordination number": {"bar": "missed, with an error in a change of 13% (15% among films), against a bar of 10% and 69% for predicting no change", "least_change_taken_as_resolved": "17%"}}}, "atoms_in_the_cell": {"Hf": 9, "In": 28, "O": 60}, "density_g_per_cm3": 7.56, "youngs_modulus_gpa": 102.097, "mean_coordination": 5.838, "mean_bond_length_angstrom": 2.145, "formation_energy_ev_per_atom": -2.307, "static_dielectric_constant": 17.472, "refractive_index": 2.135, "bulk_modulus_gpa": 109.396, "shear_modulus_gpa": 37.97, "electronic_dielectric_constant": 4.369, "hse06_gap_between_levels_at_gamma_ev": 2.965, "failures": [], "structure_from_the_learned_potential": {"cubic_cell_side_angstrom": 10.892, "positions_angstrom": {"Hf": [[10.748, 3.104, 8.841], [6.072, 0.101, 0.966], [3.268, 8.995, 3.146], [8.698, 2.603, 0.674], [10.014, 8.884, 7.49], [2.868, 1.5, 9.537], [2.748, 5.944, 2.482], [2.4, 3.319, 4.5], [2.26, 5.074, 7.125]], "In": [[8.661, 5.607, 1.676], [9.702, 0.849, 3.262], [8.301, 6.168, 6.417], [0.088, 6.287, 4.607], [7.558, 3.947, 8.816], [7.872, 8.498, 10.142], [4.135, 0.379, 6.012], [5.518, 3.663, 0.393], [9.686, 3.189, 5.52], [10.663, 10.872, 10.771], [2.6, 4.719, 10.322], [0.815, 0.994, 6.361], [6.57, 2.421, 3.247], [1.916, 8.604, 10.352], [3.043, 0.782, 1.681], [5.584, 8.454, 5.598], [10.059, 6.17, 9.289], [5.295, 7.323, 0.911], [5.699, 3.34, 6.305], [8.158, 0.718, 8.608], [7.29, 0.302, 5.657], [5.334, 6.337, 8.494], [5.723, 5.696, 3.805], [0.131, 8.667, 2.49], [2.472, 8.38, 6.913], [7.823, 8.355, 3.196], [4.99, 9.967, 8.933], [0.719, 3.472, 1.62]], "O": [[9.643, 7.06, 2.952], [1.714, 6.633, 6.077], [6.842, 6.58, 2.223], [7.218, 3.846, 1.661], [0.116, 1.863, 4.52], [9.312, 5.056, 4.94], [8.267, 1.779, 4.478], [5.582, 1.532, 5.079], [6.567, 4.032, 4.548], [7.139, 2.225, 7.436], [3.804, 4.642, 3.66], [9.634, 1.596, 9.843], [6.676, 9.708, 4.302], [8.942, 6.856, 0.026], [0.154, 8.904, 0.489], [2.576, 1.42, 5.261], [3.918, 3.116, 10.037], [5.134, 1.935, 1.76], [1.857, 0.114, 10.702], [4.56, 10.278, 2.312], [1.748, 10.198, 2.684], [4.39, 0.344, 10.68], [4.396, 7.263, 3.271], [1.454, 5.435, 0.96], [9.909, 7.594, 5.955], [3.161, 8.963, 8.784], [9.466, 9.741, 3.287], [9.67, 3.826, 2.098], [3.182, 7.973, 1.101], [1.062, 3.899, 5.987], [5.749, 7.981, 9.793], [6.548, 5.104, 7.226], [6.844, 9.052, 1.242], [9.41, 9.845, 9.382], [3.912, 0.744, 8.027], [1.275, 2.895, 10.505], [0.495, 7.805, 8.749], [10.377, 1.414, 1.404], [2.288, 2.481, 2.544], [6.981, 7.037, 4.956], [4.226, 5.405, 0.992], [9.471, 4.102, 10.295], [1.255, 4.815, 3.491], [4.44, 7.312, 6.84], [9.309, 4.668, 7.82], [8.515, 7.48, 8.219], [8.733, 10.404, 6.903], [7.701, 1.057, 1.791], [6.837, 10.497, 9.876], [1.455, 1.921, 8.172], [9.981, 2.037, 7.214], [0.852, 9.844, 6.823], [3.366, 5.742, 8.727], [3.672, 3.894, 6.245], [3.546, 9.372, 5.183], [6.301, 5.161, 9.97], [0.933, 4.875, 8.716], [7.103, 2.408, 10.263], [1.655, 7.518, 3.385], [5.791, 10.104, 6.924]]}}, "structure_relaxed_by_dft": {"cubic_cell_side_angstrom": 10.829, "positions_angstrom": {"Hf": [[10.697, 3.087, 8.784], [6.043, 0.112, 0.947], [3.23, 8.937, 3.097], [8.65, 2.571, 0.707], [9.964, 8.83, 7.415], [2.916, 1.511, 9.454], [2.732, 5.893, 2.506], [2.351, 3.292, 4.524], [2.276, 5.109, 7.11]], "In": [[8.614, 5.553, 1.643], [9.715, 0.829, 3.264], [8.226, 6.127, 6.394], [0.051, 6.236, 4.573], [7.507, 3.966, 8.822], [7.855, 8.482, 10.07], [4.102, 0.342, 5.961], [5.47, 3.65, 0.424], [9.533, 3.157, 5.535], [10.662, 10.82, 10.683], [2.568, 4.721, 10.293], [0.798, 0.989, 6.313], [6.536, 2.389, 3.26], [1.967, 8.511, 10.25], [2.996, 0.789, 1.678], [5.447, 8.314, 5.481], [10.038, 6.147, 9.266], [5.299, 7.241, 0.845], [5.64, 3.279, 6.32], [8.167, 0.743, 8.498], [7.221, 0.197, 5.56], [5.28, 6.327, 8.441], [5.706, 5.608, 3.773], [0.113, 8.592, 2.432], [2.42, 8.325, 6.858], [7.77, 8.281, 3.161], [5.015, 9.954, 8.846], [0.707, 3.446, 1.623]], "O": [[9.579, 6.997, 2.918], [1.656, 6.595, 6.004], [6.788, 6.527, 2.196], [7.167, 3.832, 1.693], [0.128, 1.936, 4.502], [9.212, 5.015, 4.911], [8.233, 1.708, 4.467], [5.552, 1.491, 5.047], [6.552, 3.977, 4.588], [7.117, 2.261, 7.421], [3.789, 4.581, 3.681], [9.572, 1.622, 9.812], [6.555, 9.602, 4.203], [8.918, 6.859, 0.047], [0.203, 8.839, 0.437], [2.554, 1.396, 5.224], [3.925, 3.168, 9.911], [5.096, 1.919, 1.763], [1.908, 0.132, 10.647], [4.522, 10.209, 2.253], [1.694, 10.152, 2.676], [4.408, 0.384, 10.567], [4.355, 7.213, 3.325], [1.401, 5.432, 0.989], [9.805, 7.549, 5.889], [3.131, 9.062, 8.663], [9.403, 9.67, 3.264], [9.598, 3.768, 2.143], [3.198, 7.897, 1.085], [1.044, 3.886, 6.048], [5.715, 7.983, 9.687], [6.491, 5.076, 7.229], [6.823, 8.998, 1.204], [9.421, 9.811, 9.277], [4.043, 0.894, 7.936], [1.301, 2.88, 10.448], [0.555, 7.753, 8.646], [10.345, 1.395, 1.395], [2.282, 2.487, 2.552], [6.931, 6.967, 4.923], [4.184, 5.35, 1.034], [9.429, 4.124, 10.285], [1.233, 4.775, 3.504], [4.315, 7.151, 6.739], [9.278, 4.598, 7.784], [8.485, 7.422, 8.191], [8.666, 10.307, 6.821], [7.672, 1.039, 1.796], [6.861, 10.474, 9.802], [1.424, 1.833, 8.143], [9.891, 1.97, 7.2], [0.827, 9.777, 6.709], [3.284, 5.875, 8.767], [3.641, 3.869, 6.263], [3.476, 9.307, 5.129], [6.256, 5.221, 9.987], [0.944, 4.857, 8.697], [7.039, 2.425, 10.241], [1.638, 7.479, 3.343], [5.74, 9.942, 6.836]]}}, "run_times": ["r²SCAN response to a field in our DFT code, 4 runs (97 to 100 atoms): 31 to 33 s each on one H100."]}